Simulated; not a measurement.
{"formula": "Sb3O4F", "space_group": "Cc", "property": "refractive index and optical absorption", "method": {"name": "r²SCAN by independent particles, moved to HSE06's gap, without excitons, local fields, phonons or spin–orbit coupling", "program": "dft", "known_error": "In our tests on 54 crystals with direct gaps over 1.2 eV, it missed the refractive index measured below the gap by 3% on average, while Abbe numbers were about a quarter too high, and absorption near the edge was often only half the measured."}, "notes": ["Local fields would lower the index and the absorption most for light polarised perpendicular to its layers. In our tests on four layered semiconductors, that index less the one within the layers was 0.2 to 0.6 too high, so a large birefringence may be half the real one, and a small one many times too small or of the wrong sign. If p, d or f levels of Sb form a band edge, spin–orbit coupling mixes them, which can brighten a weak or forbidden transition, though not one that parity forbids.", "The onsets share the error of HSE06's gap. In our tests on 31 oxides and halides of Zn, Cd, Ga, In, Ge, Sn or Sb, HSE06's gap was nearly always narrower than the measured one, by 0.55 eV on average.", "The remaining notes are on the crystal's structure and ground state.", "The gap in r²SCAN is typically 20 to 30% too narrow, by our tests."], "caution": "The crystal's structure or ground state is in some doubt; see the notes after the results.", "structure": {"cell": {"a": 21.511, "b": 4.947, "c": 5.643, "beta": 108.16}, "sites": [["Sb", "4a", 0, 0.1915, 0], ["Sb", "4a", 0.15, 0.2987, 0.5151], ["Sb", "4a", 0.3514, 0.2453, 0.8802], ["O", "4a", 0.0509, 0.0646, 0.3547], ["O", "4a", 0.105, 0.5524, 0.6766], ["O", "4a", 0.3693, 0.0787, 0.5915], ["O", "4a", 0.4407, 0.3789, 0.0342], ["F", "4a", 0.2141, 0.3969, 0.0221]], "relaxed_in": "r²SCAN", "starting_structure": "a calculated one from the Materials Project"}, "values": {"refractive_index_at_long_wavelengths": 2.02, "electronic_permittivity": 4.1, "refractive_index_at_589_nm": 2.1, "refractive_index_at_589_nm_by_polarisation": {"along b": 2.04, "at 3° from a": 2.08, "nearly perpendicular to the ab plane": 2.17}, "birefringence_at_long_wavelengths": 0.111, "birefringence_at_589_nm": 0.13, "abbe_number": 20, "onset_of_direct_absorption_at_1_per_μm_eV": 3.81, "onset_above_band_gap_eV": 0.16, "onset_of_direct_absorption_at_10_per_μm_eV": 4.37, "direct_absorption_at_589_nm_per_μm": 0, "efficiency_of_an_ideal_solar_cell_0.5_μm_thick_by_direct_absorption_percent": 0.2}, "ground_state": {"method": "r²SCAN", "program": "dft", "energy_above_hull_meV_per_atom": 26, "magnetic_order": "none"}, "notes_on_the_results": {"notes": ["Every transition is moved up by 0.64 eV, which makes the least direct gap 3.81 eV, as in HSE06. The band gap in HSE06 is 3.65 eV, and without phonons nothing is absorbed between the two.", "The transition across r²SCAN's least direct gap, at Γ, is weak: its Kane energy 2|p|²/m is 0.29 eV, as a mean over polarisations. The first transition at that point whose mean Kane energy is 1 eV or more lies 0.51 eV higher.", "The polarisations' onsets lie close together: their spread, from where one reaches 1 per μm to where all do, is 0.05 eV.", "Up to 11 eV, the mean ε₂, smoothed by 0.1 eV, has peaks of 5.0 at 5.4 eV and 4.9 at 6.5 eV.", "The remaining notes are on the crystal's structure and ground state.", "The crystal's relaxation moved far from the starting structure.", "Another structure of this formula, one from the Materials Project in space group P2/c, whose strongest bonds, judged by their lengths, form a three-dimensional network, lies 11 meV per atom below the crystal."]}, "run_times": {"this_property": ["HSE06 single point with band energies (16 atoms, 36 k-points, bands at 1 k-point): 12 s on 16 vCPUs (AMD EPYC).", "r²SCAN single point with independent-particle optics (16 atoms, 64 k-points, 133 bands, k·p interpolation between the k-points): 2.1 min on 4 vCPUs (Intel Xeon).", "r²SCAN single point with independent-particle optics (16 atoms, 64 k-points, 1 k-point for the optics, 28 empty bands): 67 s on 4 vCPUs (Intel Xeon).", "Together these used 16 vCPU-minutes."]}}